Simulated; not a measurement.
{"formula": "BiSbTe3", "space_group": "R3m", "property": "point defect", "of": {"defect": "V on Sb's site"}, "method": {"name": "HSE06 supercell at one k-point, with the atoms held where r²SCAN+rVV10 left them after a search in PBEsol, and corrected for its size", "program": "VASP 6.6.1, with our DFT code for the band gap and the permittivities, and pydefect 0.10.1 for the correction", "known_error": "Twelve levels of V to Ni in five semiconductors, none an oxide or halide, lay 0.2 eV too near the valence band on average and up to 0.75."}, "notes": ["Where V has a partly filled d or f shell, its levels are less sure, since its structures and spins are r²SCAN's, and a hybrid too can misplace such a shell.", "Only the nearest neighbours are listed, so longer bonds may be left out.", "The remaining notes are on the crystal's structure and ground state.", "Without spin–orbit coupling, the gap in r²SCAN+rVV10 of a compound of Pb, Bi or Po can be far wider than the real one, as it is in PbTe and Bi₂Te₃.", "With spin–orbit coupling a gap in r²SCAN+rVV10 is usually too narrow, so it needn't be nearer the real one than the gap without."], "caution": "Some of these results are doubtful; see the notes after them.", "structure": {"cell": {"a": 4.338, "c": 31.251}, "sites": [["Bi", "3a", 0, 0, 0], ["Sb", "3a", 0, 0, 0.2046], ["Te", "3a", 0, 0, 0.3893], ["Te", "3a", 0, 0, 0.6006], ["Te", "3a", 0, 0, 0.8181]], "relaxed_in": "r²SCAN+rVV10", "starting_structure": "a calculated one from the Materials Project"}, "values": {"host_band_gap_eV": 0.64, "stable_charges": [0, -1], "transition_levels": [{"charges": "0/-1", "above_valence_band_eV": null, "below_conduction_band_eV": null}]}, "ground_state": {"method": "r²SCAN+rVV10", "program": "our DFT code", "energy_above_hull_meV_per_atom": 2, "magnetic_order": "none"}, "notes_on_the_results": {"notes": ["Charges from +2 to −2 were calculated, in a supercell of 50 atoms whose images lie 11.5 Å apart. There, at one mean-value k-point, away from Γ, VASP relaxed 25 defect structures with PBEsol, and then, with r²SCAN+rVV10, the best at each charge that the defect held. A relaxation stops, often at its first step in the second functional, once it is predicted to gain under 4 meV more in the first or 8 meV in the second, and that gain is counted. One that runs out of steps may have up to 50 meV left. The size correction (after Kumagai and Oba) uses a static permittivity of 23 to 150 by axis, from our DFT code's perturbation theory with r²SCAN. That functional gives this crystal a direct gap of only 0.51 eV, so the permittivity is a rough one, from a coarse k-mesh that avoids the points of high symmetry.", "VASP then ran HSE06 on three of the defect's structures and on the perfect cell, with the atoms held. Those are the states that were stable in r²SCAN or might become so, and the hybrid hasn't tested any other charge. The valence-band top is the perfect cell's highest level, moved by r²SCAN's step from its k-point to the true top, and the gap of 0.6 eV is HSE06's by our DFT code. Spin–orbit coupling is left out, and may narrow that gap by up to about 1 eV.", "A carrier is widely spread in the hybrid. In so small a cell its exchange with itself and the size correction then make its level too deep, so that isn't settled. In our tests such acceptors came out 0.15 to 0.35 eV deeper than measured.", "As the Fermi level rises through the gap, the defect's charge goes from 0 to −1. (0/−1) isn't settled, and came out 0.00 eV above the valence-band top and 0.64 eV below the conduction-band bottom. No positive state was found to be stable in the gap.", "Counting from the valence-band top, the study from r²SCAN+rVV10's energies, in the same gap, has (0/−1) at 0.07 eV.", "At a charge of 0, with two unpaired electrons and 76% of the atoms' spin on one V, it has 6 Te at 2.79 to 2.91 Å, where Sb had 6 Te at 3.01 to 3.18 Å. At a charge of −1, with three unpaired electrons and 89% of the atoms' spin on one V, it has 6 Te at 2.83 to 2.93 Å, where Sb had 6 Te at 3.01 to 3.18 Å.", "At a charge of 0 a carrier has a wide orbital, which in so small a cell gains up to 0.08 eV too much by exchange with itself, so it may be bound that much less."]}, "run_times": {"this_property": ["Our DFT code, r²SCAN single point, 2 runs (5 atoms): 9 s (64 k-points) and 10 s (338 k-points) on 4 vCPUs.", "Our DFT code, r²SCAN single point with band energies, 4 runs (5 atoms): from 8 s (144 k-points, bands at 14 k-points) to 15 s (144 k-points, bands at 88 k-points) on 4 vCPUs, summing to 39 s.", "Our DFT code, HSE06 single point with band energies (5 atoms, 100 k-points, bands at 9 k-points): 97 s on 16 vCPUs (AMD EPYC).", "Our DFT code, r²SCAN DFPT permittivity and Born charges with their ground state (5 atoms, 50 k-points): 2.5 min on 4 vCPUs (AMD EPYC).", "Our DFT code, r²SCAN DFPT Γ-point phonons with their ground state (5 atoms, 50 k-points): 6.8 min on 4 vCPUs (Intel Xeon 6975P-C).", "pydefect, finite-size charge corrections, 24 runs: 2 to 4 s each on 4 vCPUs, summing to 58 s.", "Its runs, timed or not, include those on the perfect crystal, and the semilocal search for the defect's structures."]}}